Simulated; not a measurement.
{"series": "Substitutes for Te, and its vacancy, at the 30° Shockley partial (Zn core) in ZnTe", "what_changes": "the defect", "about": "These values are gathered from the members' own records, and the series may have further members that aren't given here. A pair of members is compared in the methods that have both. The methods disagree on it if two put it in opposite orders, each by more than any stated margin, and it's otherwise too close to tell if one is within that margin. Signs are counted likewise. A percentage is null where the mean size is within the margin. Agreement between methods doesn't show that they're right.", "quantities": [{"quantity": "the binding energy at the best place found, with the Fermi level at mid-gap unless a note says otherwise, in eV (positive for attraction)", "methods_and_checks": ["Plane-wave PAW DFT, on periodic arrays of dislocations 1 to 4 nm apart. r²SCAN relaxed the structures, and the other methods are single points. This kind of calculation missed its small check against measurements. In Si, r²SCAN binds neutral O 44% and neutral B 90% more strongly than measured, and neutral Au 53% more weakly, though measurements average over sites. A weaker check of sites, mostly against images of nitride alloys, passed with 9 of 10: in eight cases in GaN, AlN and diamond (four from one experiment) r²SCAN puts the solute on the observed side of the core, as its size alone would, and in GaN it picks the dislocation that gathers more Al, but not the one that gathers more Mg. Binding energies in other hosts, and the charge levels, are unchecked."], "members": [{"member": "vacancy", "note": "Its charge is −2 at the core and 0 in the perfect crystal. Its record lists doubts.", "HSE06": 0.9}, {"member": "N", "note": "Its charge is −1 at the core and −1 in the perfect crystal. Its record lists doubts.", "r²SCAN": 0.89, "HSE06": 0.9, "dielectric-dependent r²SCAN hybrid": 0.93}, {"member": "O", "r²SCAN": 0.69, "HSE06": 0.68, "dielectric-dependent r²SCAN hybrid": 0.74}, {"member": "F", "note": "Its charge is −1 at the core and +1 in the perfect crystal. Its record lists doubts."}, {"member": "P", "note": "Its charge is −1 at the core and −1 in the perfect crystal. Its record lists doubts."}, {"member": "S", "r²SCAN": 0.2, "HSE06": 0.2, "dielectric-dependent r²SCAN hybrid": 0.21}, {"member": "Cl", "note": "Its charge is −1 at the core and +1 in the perfect crystal. Its record lists doubts.", "r²SCAN": 0.46, "HSE06": 0.22, "dielectric-dependent r²SCAN hybrid": 0.39}, {"member": "Zn", "note": "Its charge is −2 at the core and 0 in the perfect crystal. Its record lists doubts."}, {"member": "As", "note": "Its charge is −1 at the core and −1 in the perfect crystal. Its record lists doubts."}, {"member": "Se", "r²SCAN": 0.12, "HSE06": 0.12, "dielectric-dependent r²SCAN hybrid": 0.12}, {"member": "Sb", "note": "Its charge is −1 at the core and −1 in the perfect crystal. Its record lists doubts."}]}]}